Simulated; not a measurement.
{"formula": "CuCl", "space_group": "F-43m", "property": "relaxed structure and ground state", "method": {"name": "vdW-DF-cx", "program": "VASP 6.6.1", "in_general": "The crystal is relaxed with density functional theory in VASP, a plane-wave PAW code, using vdW-DF-cx, a nonlocal van der Waals functional, with spin. DFT starts from a learned potential's guess (PET-MAD or PET-OMat) where that lies near the starting structure, and from the starting structure too where the guess goes far. A few collinear magnetic orders are tried wherever a moment survives, and the relaxation keeps the starting symmetry unless such an order lowers it. All this is at 0 K, for perfectly ordered crystals, without zero-point energy, spin–orbit coupling or a Hubbard U. VASP gives the energies, forces and stresses, and our own optimiser moves the atoms and the cell, with the stress corrected for the finite cutoff."}, "structure": {"cell": {"a": 5.326}, "sites": [["Cu", "4a", 0, 0, 0], ["Cl", "4c", 0.25, 0.25, 0.25]], "relaxed_in": "vdW-DF-cx", "starting_structure": "a measured one from the Crystallography Open Database", "before_relaxation": {"space_group": "F-43m", "cell": {"a": 5.42}, "sites": [["Cu", "4a", 0, 0, 0], ["Cl", "4c", 0.25, 0.25, 0.25]]}}, "values": {"volume_Å3_per_atom": 18.89, "density_g_per_cm3": 4.35, "formation_energy_eV_per_atom": -0.459, "band_gap_eV": 0.61, "least_direct_gap_eV": 0.61, "magnetic_order": "none"}, "measured": ["Measured at an unlisted temperature: a = 5.420 Å (Hull and Keen, Physical Review B, 1994; COD 9013925). The relaxed volume is 5.1% smaller."], "notes_on_the_results": {"notes": ["Relaxed CuCl: space group F-43m, 2 atoms in the primitive cell, 18.89 Å³ per atom, 4.35 g/cm³", "Neighbours: Cu has 4 Cl at 2.31 Å [CuCl₄ tetrahedron]. Cl has 4 Cu at 2.31 Å. The shortest Cu–Cu distance is 3.77 Å.", "Formation energy: −0.459 eV per atom, from fcc Cu (space group Fm-3m) and Cl₂ molecules.", "Magnetism: no moments. No lower state came from starting with parallel or opposed spins.", "Band gap (vdW-DF-cx): 0.61 eV, direct, at Γ."]}, "run_times": {"this_calculation": ["VASP, vdW-DF-cx single point, 5 runs: from 8 s (2 atoms, 5×5×5 k-mesh, spin-polarised, light settings) to 98 s (2 atoms, 12×12×12 k-mesh) on 16 vCPUs, summing to 2.5 min.", "The learned potential PET-OMat, finite-difference Hessian to precondition DFT's relaxation (2 atoms): 8 s on 4 vCPUs (AMD EPYC).", "VASP, vdW-DF-cx relaxation (2 atoms, 6×6×6 k-mesh, 2 steps): 11 s on 16 vCPUs (AMD EPYC).", "VASP, vdW-DF-cx single point with band energies (2 atoms, 8×8×8 k-mesh, bands at 110 k-points): 54 s on 16 vCPUs (AMD EPYC).", "Together these used 58 vCPU-minutes."]}}